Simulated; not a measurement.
{"formula": "TbMgCo4", "space_group": "F-43m", "property": "electric field gradients and quadrupole couplings", "method": {"name": "r²SCAN", "program": "our DFT code", "known_error": "In our tests on 74 crystals, none a known magnet or with a U, 83 quadrupole couplings lay typically 10% from the measured ones, but small ones can be far off, and in four salts with nearly degenerate d orbitals Fe's Mössbauer splittings were mostly 1.6 to 3 times too large."}, "notes": ["The gradients are for atoms at rest. Vzz is the tensor's principal value of largest size. A coupling is the size of eQVzz/h, for the isotope's tabulated quadrupole moment Q (Stone, IAEA, INDC(NDS)-0833, 2021).", "The gradients are those of the magnetic state, whose order, uneven filling of the orbitals or slight distortion can give a site a gradient or an asymmetry that the structure's symmetry forbids. Where it makes a site's atoms differ, the largest is given. An NQR line leaves out the hyperfine field of that order, which would split it.", "In our tests on five metals of lanthanides with 4f in the core, each relaxed in both codes, our DFT code's and VASP's gradients at atoms other than the lanthanide and Pt differed by up to a quarter, and small ones and their asymmetries by more.", "Any hyperfine field from the 4f moments of Tb is left out.", "The remaining notes are on the crystal's structure and ground state.", "Tb is calculated as trivalent, with its 4f electrons held in the core, so their moment and levels are left out. Its PAW file is pslibrary's, regenerated with an added f projector that was set by agreement with VASP.", "r²SCAN puts the magnetic metals Cr, Fe and Co too low in energy beside many of their compounds, so one that has been made can seem unstable, most of all where that element is among its competing phases.", "r²SCAN can give a metal moments that are too large, or that the real one lacks, and can choose the wrong order."], "values": {"sites": {"Tb": {"Vzz_1e21_V_per_m2": 0.0}, "Mg": {"Vzz_1e21_V_per_m2": 0.0}, "Co": {"Vzz_1e21_V_per_m2": -2.25, "asymmetry": 0.0, "Vzz_axis": "along ⟨111⟩", "isotope": "59Co", "quadrupole_coupling_size_MHz": 22.8, "highest_NQR_line_MHz": 4.89}}}, "structure": {"cell": {"a": 7.016}, "sites": [["Tb", "4a", 0, 0, 0], ["Mg", "4c", 0.25, 0.25, 0.25], ["Co", "16e", 0.6252, 0.6252, 0.6252]], "relaxed_in": "r²SCAN", "starting_structure": "a calculated one from the Materials Project"}, "ground_state": {"method": "r²SCAN", "program": "our DFT code", "energy_above_hull_meV_per_atom": 24, "magnetic_order_without_4f_moments": "ferromagnetic"}, "notes_on_the_results": {"notes": ["Among the atoms of Co, Vzz lies along 4 different directions.", "By Löwdin's projections, Co's d orbitals hold 7.81 electrons, and dxy + dx²−y² − (dxz + dyz)/2 − dz² is +0.17, with z along the axis of Vzz. These counts move charge from anions to cations, so they compare only between sites with like neighbours, and to about 0.03 electron. A positive imbalance makes Vzz more positive, but uneven p orbitals, which aren't counted, often outweigh it."]}, "run_times": {"this_property": ["Our DFT code, r²SCAN single point with electric field gradients (6 atoms, 17×17×17 k-mesh, spin-polarised): 36 s on 16 vCPUs (AMD EPYC).", "Our DFT code, r²SCAN single point with electric field gradients (6 atoms, 13×13×13 k-mesh, spin-polarised): 64 s on 4 vCPUs (AMD EPYC).", "Our DFT code, r²SCAN single point (6 atoms, 1,024 k-points, spin-polarised): 39 s on 4 vCPUs (AMD EPYC).", "Together these used 16 vCPU-minutes."]}}